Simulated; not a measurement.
{"formula": "NiRh2Se4", "space_group": "Fd-3m", "property": "band gap", "method": {"name": "HSE06, without phonons or spin–orbit coupling", "program": "dft", "known_error": "In our tests HSE06 closed several narrow gaps, of up to 0.3 eV, and an optical one of 0.75 eV. A zero can also be false where the real crystal has a lower symmetry."}, "notes": ["The calculation keeps the crystal's symmetry, so it could miss a gap that needs orbitals or charges to order, or atoms to pair."], "values": {"band_gap_eV": 0.0}, "structure": {"origin_choice": 2, "cell": {"a": 10.16}, "sites": [["Ni", "8a", 0.125, 0.125, 0.125], ["Rh", "16d", 0.5, 0.5, 0.5], ["Se", "32e", 0.2553, 0.2553, 0.2553]], "relaxed_in": "r²SCAN", "starting_structure": "a guess, made by putting other elements into another crystal's structure, and relaxing or resizing it with learned potentials"}, "ground_state": {"method": "r²SCAN", "program": "dft", "energy_above_hull_meV_per_atom": 0, "band_gap_eV": 0.0, "magnetic_order": "none"}, "run_times": {"this_property": ["HSE06 single point with band energies (14 atoms, 4×4×4 k-mesh, bands at 3 k-points): 45 s on 16 vCPUs (Intel Xeon).", "HSE06 single point (14 atoms, 4×4×4 k-mesh): 23 s on 16 vCPUs (Intel Xeon).", "Together these used 18 vCPU-minutes."]}}